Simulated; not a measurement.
{"formula": "YTi4N6", "space_group": "Cmcm", "property": "Bader charges", "method": {"name": "r²SCAN, with Bader's analysis of the density", "program": "our DFT code", "known_error": "In our tests on over 100 crystals, our DFT code's and VASP's mean charges of an element differed by 0.01 e in the median, and by about 0.3 e at most, in perchlorates, where our DFT code's match a calculation with all the electrons."}, "notes": ["Sites are numbered by element in the order of the structure's list, and are given only where an element's atoms differ by 0.05 e or more.", "A Bader charge is not an oxidation state: in a salt it's usually smaller, and in an alloy it also counts how the atoms share the space.", "Our own script averages the atoms' charges, and gives any maximum of the density on a bond between two like atoms of a non-metal or metalloid to those atoms.", "Electrons between the atoms, as in an electride, count as an atom's unless the density has a maximum there."], "structure": {"cell": {"a": 3.016, "b": 9.947, "c": 15.403}, "sites": [["Y", "4c", 0, 0.1511, 0.25], ["Ti", "8f", 0, 0.1072, 0.6338], ["Ti", "8f", 0, 0.3706, 0.5488], ["N", "4a", 0, 0, 0], ["N", "4c", 0, 0.8276, 0.25], ["N", "8f", 0, 0.2679, 0.0837], ["N", "8f", 0, 0.4659, 0.6556]], "relaxed_in": "r²SCAN", "starting_structure": "a calculated one from the Alexandria database"}, "values": {"mean_charges_e": {"Y": 2.0, "Ti": 2.01, "N": -1.67}, "charges_of_unlike_sites_e": {"N1": -1.74, "N2": -1.57, "N3": -1.74, "N4": -1.63}, "mean_basin_volumes_Å3": {"Y": 11.8, "Ti": 7.5, "N": 12.3}}, "ground_state": {"method": "r²SCAN", "program": "our DFT code", "energy_above_hull_meV_per_atom": 0, "magnetic_order": "none"}, "run_times": {"this_property": ["Our DFT code, r²SCAN single point with Bader charges (22 atoms, 480 k-points): 18 s on 16 vCPUs (AMD EPYC)."]}}